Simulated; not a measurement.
{"reaction": "[Ru(H₂O)₆]²⁺ + C₁₀H₁₂N₂O₈⁴⁻ ⇌ [Ru(C₁₀H₁₂N₂O₈)(H₂O)]²⁻ + 5 H₂O", "what": "Binding of C₁₀H₁₂N₂O₈⁴⁻, to give Ru(II) with 1 × ethylenediaminetetraacetate, at a net charge of −2", "ligand": {"name": "ethylenediaminetetraacetate", "as_a_neutral_molecule": "C₁₀H₁₆N₂O₈", "SMILES_without_its_movable_protons,_and_with_its_donors_numbered": "[O-:3]C(=[O:7])C[N:1](CC([O-:4])=[O:8])CC[N:2](CC([O-:5])=[O:9])CC([O-:6])=[O:10]"}, "about": "An equilibrium in water at 25 °C and infinite dilution, of the sort that decides what wet etches, cleans and polishes dissolve and keep in solution. A complex here has one central atom, and is given in its lowest form found, with whatever number of bound waters that has. Ions and ligands are crossed to fill series, so many of these species would really precipitate, polymerise or react further, or form too slowly to be seen, and none of that is considered.", "series": ["Binding of C₁₀H₁₂N₂O₈⁴⁻, to give M(II) with 1 × ethylenediaminetetraacetate, at a net charge of −2", "Binding of L, with a charge of −4, to give Ru(II) with 1 × L, at a net charge of −2", "Binding of C₁₀H₁₂N₂O₈⁴⁻, to give Ru(II) with n × ethylenediaminetetraacetate, at a net charge of +2 − 4n"], "method": {"solvent": "There are two models of the water, both inside a continuum. The fuller one gives each solute 12 explicit outer waters, beyond any that are bound to its centre. The other has no outer waters. The continuum has no hydrogen bonds, and hydrates small or highly charged ions too weakly, so without outer waters a reaction that neutralises charge is often too favourable by many powers of ten.", "structures": "The learned potential OrbMol-v2, with a cheap continuum and corrections from DFT, searched the number of bound waters, the donors, the protons' places, the shape and the conformation. The lowest forms were then relaxed in B3LYP-D4 by PySCF, in C-PCM water with SMD's radii, with def2-SVP on H to F, def2-TZVP on heavier atoms (less the main groups' f functions), and diffuse functions on N, chalcogens and halogens. They were ranked by their free energy in ωB97M-V, the main method, less 8 kJ/mol for each bound water, which is our estimate of its gain from outer waters. The lowest was given outer waters, as were any close second and any likely form with one or two more bound waters, which may last only among outer ones. The lowest of those was then taken, by that method and the potential's vibrations, or by DFT's own where those were in doubt. It's used in every method. The model with no outer waters uses the form from which that cluster was begun, which needn't be its own lowest. Except under its clusters, a species is described below as it is with no outer waters.", "outer_waters": "The learned potential searched about 250 arrangements of the outer waters on that form, and B3LYP-D4 relaxed the whole of the likeliest cluster in which the solute keeps its protons and ligands. Its vibrations are from one-sided differences of DFT's forces, less the potential's estimate of their anharmonic error. A solute X has the chemical potential of X(H₂O)₁₂, less that of (H₂O)₁₂ at a twelfth of the liquid's concentration. One minimum so stands for the liquid's many arrangements. Bound waters may come off as it relaxes, which leaves more than 12 outer ones, and those further ones are subtracted at water's own chemical potential. The solute's conformation isn't searched again among the waters, so it may keep an inner hydrogen bond that they would really open. A free ligand, or an ion with only water's ligands, usually has the mean of two or three independent searches. Any CCSD(T) value with outer waters is ωB97M-V's, plus what CCSD(T) changes in the reaction without them, in which each proton is for this counted as H₃O⁺ less H₂O. There is none if a species has another form among the waters.", "free_energies": "All methods share the terms for nuclear motion: a rigid rotor with B3LYP-D4's unscaled harmonic vibrations, from differences of its forces, with Grimme's free-rotor entropy for modes under about 100 cm⁻¹. Small imaginary wavenumbers, which waters' nearly free turns often give, count as real. The terms include the spin's multiplicity and the symmetry number, which for a complex and its clusters is that of its donors on the nearest ideal polyhedron, halved if it's chiral and its ligand isn't. A linear complex has the whole molecule's, if that is larger. Other forms, conformers and orbital degeneracy aren't counted. Solutes are at 1 mol/L, and water is the pure liquid.", "stand_ins": "So it searched again, with a closed-shell element standing in for the centre, for the forms and outer waters of [Ru(C₁₀H₁₂N₂O₈)(H₂O)]²⁻. DFT relaxed both results with the real element, and the second was taken if it was clearly lower or a new form.", "energies": "Final energies are single points by PySCF, in the def2-TZVPD basis with density fitting, in SMD's continuum of water at 25 °C, with SMD18's radii for Br and I and at least 2 Å for each metal. Elements past Kr have def2's scalar-relativistic core potentials, and there is no other relativity, no spin–orbit coupling and no counterpoise correction. The second continuum is C-PCM, with 1.2 times the van der Waals radii (1.32 Å for H, and at least 2.4 Å for metals) and no surface tensions. The values in a vacuum are on the same structures. There most ions with two or more negative charges don't bind their last electrons, which only the basis holds in. ", "water": "With outer waters, a water molecule's chemical potential is the step from (H₂O)₁₂ to (H₂O)₁₃, by the means of about 16 searches of each. Without them, it's that of one molecule in the continuum, at 55.34 mol/L.", "properties": "Charges, spins and Wiberg's bond orders are of ωB97M-V's orbitals in SMD, in intrinsic atomic orbitals that are built on the free atoms' Hartree–Fock orbitals. The frontier levels are that calculation's too, where the lowest empty one is often a diffuse state, and the dipole is about the centre of mass.", "tests": "Of 464 species that were searched again with twice the starts, 13 came out over 14 kJ/mol lower with outer waters, which is 2.5 powers of ten in a constant, and 13 as much higher. The largest fall was 25 kJ/mol. Of 925 searches of outer waters on ions that had several, 1 ended over 25 kJ/mol above their middle one, or the lower of two. Such a stray is left out, but wouldn't be noticed in a complex with a ligand, which nearly always has only one. In 189 reactions with no outer waters, ωB97M-V/def2-QZVPPD was 2.9 kJ/mol from the main method on average (4.2% of their free energies' mean size). In 189 reactions with no outer waters, ωB97M-V by Psi4 was 0.9 kJ/mol from the main method on average (1.3% of their free energies' mean size).", "runs": "The runs below include those on rival forms, whose warnings needn't apply to the forms that are used."}, "doubts": ["Some of these results are doubtful; see the notes after them."], "results": [{"model": "with 12 outer waters", "equation": "[Ru(H₂O)₆]²⁺ + C₁₀H₁₂N₂O₈⁴⁻ ⇌ [Ru(C₁₀H₁₂N₂O₈)(H₂O)]²⁻ + 5 H₂O", "known_error": "Against 553 binding constants that were measured, or follow from measured constants, ωB97M-V's values with 12 outer waters were 2.5 powers of ten off on average (50% of their mean size), with a mean error of +1.8. The other methods' average misses were: PBE0-D3(BJ) 3.3, r²SCAN-D4 2.9, CCSD(T) 2.5 (on 131). Between like-charged cases that differ only in the ion or the ligand, the 2741 changes were off by 67% of their measured mean size, and 92% of the 1754 of a power of ten or more had the right sign. Within one oxidation state, the 2708 changes were off by 67% of their measured mean size, and 92% of the 1736 of a power of ten or more had the right sign. The check of ωB97M-V, whose marks were 2 powers of ten, 50% and 85%, was missed. For the 80 with a ligand that we class, like this one, as binding by three or more donors, the mean error was +6.2, with a standard deviation of 4.0. For the 20 with this case's charges, the mean error was +9.3, with a standard deviation of 4.6. For the 21 with this ligand, the mean error was +11.7, with a standard deviation of 2.4. Too few have this ion to give an error for those.", "scatter": "Independent searches of one solute's outer waters scatter by about 6 kJ/mol, which here is a standard deviation of about 1.3 in the value.", "log₁₀ K of binding": {"ωB97M-V": 39.4, "PBE0-D3(BJ)": 44.5, "r²SCAN-D4": 46.8}, "agreement": "The 3 methods agree in sign, and span 7.4, or 19% of ωB97M-V's value. They share the structures and the model of the water, whose errors aren't in that spread."}, {"model": "with no outer waters", "equation": "[Ru(H₂O)₆]²⁺ + C₁₀H₁₂N₂O₈⁴⁻ ⇌ [Ru(C₁₀H₁₂N₂O₈)(H₂O)]²⁻ + 5 H₂O", "known_error": "Against 553 binding constants that were measured, or follow from measured constants, ωB97M-V's values with no outer waters were 9.3 powers of ten off on average (185% of their mean size), with a mean error of +9.3. The other methods' average misses were: PBE0-D3(BJ) 10.0, r²SCAN-D4 10.1, LC-ωPBE-D3(BJ) 10.4, CCSD(T) 9.1 (on 188). Between like-charged cases that differ only in the ion or the ligand, the 2741 changes were off by 121% of their measured mean size, and 93% of the 1754 of a power of ten or more had the right sign. Within one oxidation state, the 2708 changes were off by 120% of their measured mean size, and 93% of the 1736 of a power of ten or more had the right sign. The check of ωB97M-V, whose marks were 2 powers of ten, 50% and 85%, was missed. For the 80 with a ligand that we class, like this one, as binding by three or more donors, the mean error was +16.8, with a standard deviation of 9.9. For the 20 with this case's charges, the mean error was +22.1, with a standard deviation of 4.2. For the 21 with this ligand, the mean error was +27.0, with a standard deviation of 9.8. Too few have this ion to give an error for those.", "log₁₀ K of binding": {"ωB97M-V": 53.6, "PBE0-D3(BJ)": 56.5, "r²SCAN-D4": 58.8, "LC-ωPBE-D3(BJ)": 56.6}, "agreement": "The 4 methods agree in sign, and span 5.2, or 10% of ωB97M-V's value. They share the structures and the model of the water, whose errors aren't in that spread.", "in_another_continuum": {"ωB97M-V in C-PCM": 65.3}}], "free_energy's_parts_kJ_per_mol": {"ωB97M-V energy in a vacuum": -2597.5, "ωB97M-V SMD solvation": 2370.1, "B3LYP-D4 nuclear motion, with spin and symmetry": -78.4, "total with no outer waters": -305.8, "ωB97M-V change to the model with outer waters": 81.2, "total with 12 outer waters": -224.6}, "species": [{"species": "[Ru(H₂O)₆]²⁺", "spin": "singlet", "spins_tried": ["singlet"], "coordination_number": 6, "shape": "octahedral", "bonds_to_the_centre": [{"donor": "H₂O", "B3LYP-D4_lengths_Å": [2.135, 2.136, 2.136, 2.136, 2.136, 2.136], "ωB97M-V_bond_orders": [0.29, 0.29, 0.29, 0.29, 0.29, 0.29]}], "ωB97M-V_charges_e": {"Ru": 0.95, "H₂O, on average": 0.18}, "most_positive_proton": {"on": "O", "ωB97M-V_charge_e": 0.436, "B3LYP-D4_bond_length_Å": 0.972}, "ωB97M-V_levels_eV": {"highest filled": -8.436, "lowest empty": 0.302}, "ωB97M-V_dipole_D": 0.05, "ωB97M-V_SMD_solvation_energy_kJ_per_mol": -910.0, "B3LYP-D4_zero_point_energy_kJ_per_mol": 397.6, "B3LYP-D4_symmetric_stretch_of_the_bonds_to_the_centre_cm⁻¹": 395, "symmetry_number": 24, "searched": {"relaxations by the learned potential": 264, "constitutions ranked by DFT": 4, "forms that DFT began to relax": 5}, "its_clusters_with_outer_waters": [{"hydrogen_bonds_given_to_the_outer_waters": 12, "hydrogen_bonds_taken_from_them": 4, "ωB97M-V_charge_on_them_e": 0.64, "B3LYP-D4_bonds_to_the_centre_Å": {"H₂O": [2.15, 2.151, 2.154, 2.156, 2.156, 2.159]}, "ωB97M-V_chemical_potential_less_that_with_no_outer_waters_kJ_per_mol": -32.8}, {"hydrogen_bonds_given_to_the_outer_waters": 12, "hydrogen_bonds_taken_from_them": 5, "ωB97M-V_charge_on_them_e": 0.59, "B3LYP-D4_bonds_to_the_centre_Å": {"H₂O": [2.145, 2.152, 2.152, 2.159, 2.161, 2.165]}, "ωB97M-V_chemical_potential_less_that_with_no_outer_waters_kJ_per_mol": -34.3}, {"hydrogen_bonds_given_to_the_outer_waters": 12, "hydrogen_bonds_taken_from_them": 5, "ωB97M-V_charge_on_them_e": 0.61, "B3LYP-D4_bonds_to_the_centre_Å": {"H₂O": [2.147, 2.152, 2.154, 2.155, 2.155, 2.16]}, "ωB97M-V_chemical_potential_less_that_with_no_outer_waters_kJ_per_mol": -34.3}]}, {"species": "C₁₀H₁₂N₂O₈⁴⁻", "spin": "singlet", "ωB97M-V_most_negative_donor's_charge_e": -0.8, "ωB97M-V_levels_eV": {"highest filled": -7.867, "lowest empty": 1.064}, "ωB97M-V_dipole_D": 9.21, "ωB97M-V_SMD_solvation_energy_kJ_per_mol": -2376.1, "B3LYP-D4_zero_point_energy_kJ_per_mol": 605.6, "symmetry_number": 1, "searched": {"relaxations by the learned potential": 352, "constitutions ranked by DFT": 1, "forms that DFT began to relax": 5}, "its_clusters_with_outer_waters": [{"hydrogen_bonds_given_to_the_outer_waters": 0, "hydrogen_bonds_taken_from_them": 13, "ωB97M-V_charge_on_them_e": -1.1, "ωB97M-V_chemical_potential_less_that_with_no_outer_waters_kJ_per_mol": -44.9}, {"hydrogen_bonds_given_to_the_outer_waters": 0, "hydrogen_bonds_taken_from_them": 13, "ωB97M-V_charge_on_them_e": -1.1, "ωB97M-V_chemical_potential_less_that_with_no_outer_waters_kJ_per_mol": -43.7}, {"hydrogen_bonds_given_to_the_outer_waters": 0, "hydrogen_bonds_taken_from_them": 13, "ωB97M-V_charge_on_them_e": -1.13, "ωB97M-V_chemical_potential_less_that_with_no_outer_waters_kJ_per_mol": -47.0}]}, {"species": "[Ru(C₁₀H₁₂N₂O₈)(H₂O)]²⁻", "spin": "singlet", "spins_tried": ["singlet"], "coordination_number": 6, "shape": "octahedral", "opposite_each_other": ["H₂O and amine N of C₁₀H₁₂N₂O₈", "amine N of C₁₀H₁₂N₂O₈ and carboxyl O of C₁₀H₁₂N₂O₈", "carboxyl O of C₁₀H₁₂N₂O₈ and carboxyl O of C₁₀H₁₂N₂O₈"], "bonds_to_the_centre": [{"donor": "amine N of C₁₀H₁₂N₂O₈", "B3LYP-D4_lengths_Å": [2.072, 2.156], "ωB97M-V_bond_orders": [0.41, 0.35]}, {"donor": "carboxyl O of C₁₀H₁₂N₂O₈", "B3LYP-D4_lengths_Å": [2.099, 2.107, 2.142], "ωB97M-V_bond_orders": [0.32, 0.32, 0.3]}, {"donor": "H₂O", "B3LYP-D4_lengths_Å": [2.195], "ωB97M-V_bond_orders": [0.25]}], "ωB97M-V_charges_e": {"Ru": 0.75, "C₁₀H₁₂N₂O₈": -2.79, "H₂O": 0.04}, "most_positive_proton": {"on": "O", "ωB97M-V_charge_e": 0.413, "B3LYP-D4_bond_length_Å": 0.968}, "ωB97M-V_levels_eV": {"highest filled": -7.169, "lowest empty": 0.933}, "ωB97M-V_dipole_D": 14.88, "ωB97M-V_SMD_solvation_energy_kJ_per_mol": -762.0, "B3LYP-D4_zero_point_energy_kJ_per_mol": 693.8, "symmetry_number": 0.5, "searched": {"relaxations by the learned potential": 720, "constitutions ranked by DFT": 58, "forms that DFT began to relax": 18}, "other_forms": [{"form": "[Ru(C₁₀H₁₂N₂O₈)]²⁻", "spin": "singlet", "shape": "octahedral", "donors": {"carboxyl O of C₁₀H₁₂N₂O₈": 4, "amine N of C₁₀H₁₂N₂O₈": 2}, "free_energy_above_it_with_no_outer_waters_kJ_per_mol": {"ωB97M-V": -12.3, "PBE0-D3(BJ)": -9.8, "r²SCAN-D4": -11.6, "LC-ωPBE-D3(BJ)": -14.0}}], "B3LYP-D4_harmonic_wavenumbers_cm⁻¹": "37 44 50 68 82 109 122 140 162 173 193 199 212 239 246 262 292 305 317 333 345 351 368 376 382 410 439 444 459 491 519 542 551 572 582 617 634 650 670 715 732 745 755 836 882 923 930 931 941 963 971 983 994 1002 1010 1040 1069 1086 1106 1121 1179 1232 1270 1283 1291 1296 1327 1330 1339 1350 1358 1380 1400 1401 1405 1406 1421 1435 1436 1449 1452 1468 1474 1579 1600 1604 1604 1618 2983 3033 3043 3054 3061 3062 3077 3110 3121 3125 3133 3134 3141 3806", "B3LYP-D4_atoms_Å": "Ru 0.000 0.000 0.000; O -1.412 -0.811 1.392; C -2.126 0.097 1.945; O -3.045 -0.128 2.758; C -1.848 1.546 1.519; N -0.443 1.715 1.075; C 0.478 1.817 2.251; C 1.534 0.715 2.335; O 1.492 -0.215 1.461; O 2.374 0.776 3.257; C -0.250 2.831 0.112; C 1.054 2.616 -0.635; N 1.131 1.275 -1.321; C 2.582 1.038 -1.556; C 3.062 -0.198 -2.331; O 2.286 -1.163 -2.597; O 4.275 -0.160 -2.653; C 0.392 1.312 -2.614; C -1.096 0.991 -2.498; O -1.477 0.348 -1.462; O -1.852 1.318 -3.436; H -2.107 2.243 2.331; H -2.508 1.757 0.665; H -0.107 1.776 3.181; H 0.991 2.789 2.249; H -1.110 2.845 -0.568; H -0.218 3.804 0.631; H 1.203 3.421 -1.373; H 1.891 2.665 0.073; H 3.068 0.992 -0.571; H 3.007 1.912 -2.080; H 0.529 2.282 -3.118; H 0.803 0.534 -3.270; O 0.391 -1.892 -1.042; H 1.138 -1.654 -1.675; H 0.754 -2.565 -0.448", "forms_compared_with_outer_waters": {"about": "Each is from its own search, and as DFT left it. Their free energies are by ωB97M-V and the learned potential's vibrations, and are unsure by about 10 kJ/mol. ", "forms": [{"form": "[Ru(C₁₀H₁₂N₂O₈)(H₂O)]²⁻", "spin": "singlet", "shape": "octahedral", "donors": {"carboxyl O of C₁₀H₁₂N₂O₈": 3, "amine N of C₁₀H₁₂N₂O₈": 2, "H₂O": 1}, "free_energy_kJ_per_mol": 0}, {"form": "[Ru(C₁₀H₁₂N₂O₈)]²⁻", "spin": "singlet", "shape": "octahedral", "donors": {"carboxyl O of C₁₀H₁₂N₂O₈": 4, "amine N of C₁₀H₁₂N₂O₈": 2}, "free_energy_kJ_per_mol": 28}]}, "its_clusters_with_outer_waters": [{"hydrogen_bonds_given_to_the_outer_waters": 1, "hydrogen_bonds_taken_from_them": 10, "ωB97M-V_charge_on_them_e": -0.59, "B3LYP-D4_bonds_to_the_centre_Å": {"amine N of C₁₀H₁₂N₂O₈": [2.073, 2.146], "carboxyl O of C₁₀H₁₂N₂O₈": [2.1, 2.104, 2.127], "H₂O": [2.181]}, "ωB97M-V_chemical_potential_less_that_with_no_outer_waters_kJ_per_mol": -43.0}], "the_first_cluster's_B3LYP-D4_atoms_Å": "Ru 0.000 0.000 0.000; O -1.187 -1.067 1.405; C -1.943 -0.295 2.096; O -2.813 -0.706 2.889; C -1.795 1.208 1.851; N -0.455 1.544 1.307; C 0.568 1.598 2.397; C 1.699 0.587 2.257; O 1.649 -0.234 1.279; O 2.618 0.600 3.103; C -0.447 2.769 0.460; C 0.782 2.750 -0.433; N 0.904 1.489 -1.255; C 2.343 1.382 -1.612; C 2.871 0.198 -2.429; O 2.110 -0.706 -2.883; O 4.117 0.222 -2.598; C 0.062 1.583 -2.478; C -1.387 1.179 -2.252; O -1.633 0.420 -1.258; O -2.257 1.562 -3.068; H -2.019 1.769 2.771; H -2.552 1.473 1.098; H 0.086 1.411 3.367; H 1.010 2.603 2.459; H -1.374 2.780 -0.126; H -0.433 3.681 1.080; H 0.781 3.630 -1.096; H 1.683 2.814 0.191; H 2.910 1.371 -0.672; H 2.650 2.292 -2.158; H 0.111 2.591 -2.917; H 0.452 0.874 -3.220; O 0.340 -1.725 -1.291; H 0.961 -1.373 -1.985; H 0.839 -2.446 -0.827; O 1.639 -3.714 0.007; H 2.390 -3.225 0.432; H 0.954 -3.784 0.713; O 3.618 -2.148 1.051; H 3.001 -1.382 1.119; H 4.167 -1.998 0.246; O -4.251 -2.528 1.275; H -3.661 -3.274 1.010; H -3.739 -2.013 1.935; O -3.851 -1.182 -1.123; H -3.088 -0.563 -1.044; H -4.008 -1.566 -0.227; O -1.985 -3.089 -1.993; H -1.156 -2.593 -1.802; H -2.700 -2.441 -1.798; O -1.636 3.227 -5.161; H -2.457 3.299 -5.670; H -1.858 2.625 -4.410; O -2.533 -4.521 0.340; H -2.303 -4.081 -0.514; H -1.766 -4.325 0.922; O -0.405 -3.589 1.865; H -0.285 -3.770 2.809; H -0.720 -2.649 1.800; O 2.547 2.382 5.181; H 2.581 1.735 4.433; H 3.305 2.153 5.739; O -4.934 0.944 -2.618; H -4.002 1.208 -2.801; H -4.813 0.155 -2.050; O 5.114 -2.042 -1.307; H 4.898 -1.196 -1.759; H 4.510 -2.674 -1.756; O 3.004 -3.377 -2.625; H 2.463 -3.649 -1.862; H 2.704 -2.460 -2.819"}], "notes_on_the_results": {"doubts": ["[Ru(H₂O)₆]²⁺: In a cluster with outer waters: It has an imaginary wavenumber of 140i cm⁻¹, which was counted as real, so it may not be a minimum."]}, "run_times": ["a search by a learned potential (OrbMol-v2, with a cheap continuum), with single points by B3LYP-D4 in C-PCM water in PySCF, 2 runs (3 to 19 atoms): 18 to 139 s each on 8 vCPUs (AMD EPYC).", "relaxation of the likeliest forms by B3LYP-D4 in C-PCM water, in PySCF (19 atoms): 277 s on 8 vCPUs (AMD EPYC).", "a search by a learned potential (OrbMol-v2, with a cheap continuum), with single points and forces by B3LYP-D4 in C-PCM water in PySCF (19 atoms): 185 s on 8 vCPUs (AMD EPYC).", "relaxation of the likeliest forms by B3LYP-D4 in C-PCM water, in PySCF (3 atoms): 17 s on 4 vCPUs (AMD EPYC).", "vibrations by B3LYP-D4 in C-PCM water, in PySCF (3 atoms): 5 s on 4 vCPUs (AMD EPYC).", "def2-TZVPD single points in PySCF, in four functionals in SMD water, and in ωB97M-V also in C-PCM and a vacuum, 4 runs (3 to 19 atoms): 11 to 420 s each on 4 vCPUs (AMD EPYC, Intel Xeon).", "vibrations by B3LYP-D4 in C-PCM water, in PySCF (19 atoms): 309 s on 16 vCPUs (Intel Xeon).", "a search of outer waters by a learned potential (OrbMol-v2, with a cheap continuum), 8 runs (55 to 72 atoms): 884 to 2,398 s each on 32 vCPUs (AMD EPYC, Intel Xeon).", "relaxation with outer waters by B3LYP-D4 in C-PCM water, in PySCF, 3 runs (55 atoms): 614 to 801 s each on 16 vCPUs (AMD EPYC).", "vibrations with outer waters by B3LYP-D4 in C-PCM water, in PySCF, 27 runs (55 to 72 atoms): 1,701 to 5,762 s each on 32 vCPUs (AMD EPYC, Intel Xeon).", "def2-TZVPD single points in PySCF, in three functionals in SMD water, 3 runs (55 atoms): 949 to 1,195 s each on 16 vCPUs (AMD EPYC, Intel Xeon).", "a search by a learned potential (OrbMol-v2, with a cheap continuum), with single points by B3LYP-D4 in C-PCM water in PySCF (32 atoms): 749 s on 16 vCPUs (AMD EPYC).", "relaxation of the likeliest forms by B3LYP-D4 in C-PCM water, in PySCF, 3 runs (32 to 42 atoms): 1,535 to 2,058 s each on 16 vCPUs (AMD EPYC, Intel Xeon).", "def2-TZVPD single points in PySCF, in four functionals in SMD water, and in ωB97M-V also in C-PCM and a vacuum, 4 runs (32 atoms): 1,135 to 1,642 s each on 8 vCPUs (AMD EPYC).", "vibrations by B3LYP-D4 in C-PCM water, in PySCF, 3 runs (32 to 36 atoms): 958 to 1,987 s each on 32 vCPUs (AMD EPYC).", "relaxation with outer waters by B3LYP-D4 in C-PCM water, in PySCF, 7 runs (68 to 72 atoms): 1,056 to 2,617 s each on 32 vCPUs (AMD EPYC).", "def2-TZVPD single points in PySCF, in three functionals in SMD water, 5 runs (68 to 72 atoms): 1,332 to 2,204 s each on 60 vCPUs (AMD EPYC, Intel Xeon).", "a search by a learned potential (OrbMol-v2, with a cheap continuum), with single points and forces by B3LYP-D4 in C-PCM water in PySCF (48 atoms): 3,004 s on 16 vCPUs (Intel Xeon).", "a search by a learned potential (OrbMol-v2, with a cheap continuum and a closed-shell stand-in for the centre), with single points and forces by B3LYP-D4 in C-PCM water in PySCF (48 atoms): 4,695 s on 16 vCPUs (AMD EPYC).", "def2-TZVPD single points in PySCF, in four functionals in SMD water, and in ωB97M-V also in C-PCM and a vacuum, 5 runs (33 to 39 atoms): 1,021 to 1,455 s each on 16 vCPUs (AMD EPYC, Intel Xeon).", "a search for forms with more bound waters by a learned potential (OrbMol-v2, with a cheap continuum), with single points by B3LYP-D4 in C-PCM water in PySCF (36 atoms): 122 s on 16 vCPUs (AMD EPYC).", "a search of outer waters by a learned potential (OrbMol-v2, with a cheap continuum), with a closed-shell stand-in for the centre, 2 runs (69 to 72 atoms): 1,298 to 2,308 s each on 32 vCPUs (AMD EPYC, Intel Xeon)."]}